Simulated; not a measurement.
{"material": "amorphous HfSiO₄", "defect": "interstitial Cl", "method": "These results are calculated by density functional theory, in the hybrid HSE06 unless a key names another functional. The film is modelled by 6 periodic cells, with no surface, which were chosen from 8 for a low energy, a wide gap and few dangling bonds. First the learned potential PET-MAD-S 1.6 quenched them from the melt at about 70 K/ps, with springs to keep hot anions from pairing. r²SCAN then aged each by keeping whichever of over 100 local disturbances lowered it, and r²SCAN+rVV10 relaxed it to zero stress. Plain r²SCAN then relaxed its atoms once more. Each site is a random hollow of a cell. The film only relaxes about the defect, and isn't melted or annealed with it, so an impurity that was there during growth may be bonded otherwise. The search can move the defect by a bond or more, and to another place at each charge. Our plane-wave PAW DFT code relaxed each charge at fixed volume and spin, first in r²SCAN (500 eV) from distorted starts and from the neighbouring charges' structures, and then in HSE06 (450 eV) from the best of those, at Γ. Spin–orbit coupling and zero-point motion are left out. Charged cells have Kumagai and Oba's correction, and vertical levels that of Gake et al., both in our own code, with the film's dielectric constants from perturbation theory in r²SCAN, at Γ in one to three of its cells.", "known_error": "In our tests, mostly on vacancies, H and main-group guests in oxides and nitrides, a site's thermodynamic level in HSE06 moved by 0.05 eV in VASP at the same structures (root mean square), by 0.2 in a cell four times as large, and by 0.2 with 60% more starts, which moved a mean of six sites by 0.1. Most hardly moved, and a few by 1 eV or more. Those starts moved HSE06's vertical levels by 0.4 eV, and formation energies in both HSE06 and r²SCAN by 0.2, apart from two sites in Si₃N₄. Where we compared them, HSE06's gaps of such cells lay from about 1.5 eV under measured ones (SiO₂ and AlN) to about 1 over (Nb₂O₅), so whether a level near an edge is in a real film's gap isn't settled.", "check_against_measurements": "In HSE06, eleven vertical levels in amorphous oxides were 0.9 eV from measured absorption, photoemission and detrapping energies (root mean square), which misses our bar of 0.6, though an absorption also has the attraction that these leave out. The error in a change was 1.2 eV, against 2.1 for predicting none. HSE06's thermodynamic levels in two silicate glasses failed against redox potentials in melts: under 80% of pairs were in order, and changes were worse than predicting none. A melt compensates each charge and these cells don't, and the errors follow the defect's charge, by about 1 eV for each unit.", "definitions": "A level is the Fermi level at which two relaxed charges are equal in energy, whatever barrier lies between them. A vertical level keeps the atoms of its first charge, and has no attraction between electron and hole. Each method's edges are its own highest filled and lowest empty levels of the same cell with nothing added. They can be tail states, and they and the film's own traps can lie on the miscoordinated atoms that a fast quench leaves. U is the level at which a charge gains an electron less that at which it loses one. It is given only at sites where every carrier is on or beside the defect, so its mean needn't be the difference of the mean levels. A carrier counts as spread if under about half of it lies in a sphere of 15 atoms' volume. So small a cell can't hold a shallow, hydrogen-like state. A state with no unpaired electron is spin-restricted. Each method has its own state of each charge, which is the lowest that it found, except that one with a spread carrier has to be 0.7 eV lower to count, and one with a carrier trapped elsewhere 0.5 eV. Charges that weren't tried can be lower, as the film itself can trap further carriers. A bond is any contact within 0.45 Å of the covalent radii's sum that no third atom bridges at over 80°. Formation energies have the Fermi level at the method's own valence edge, and exchange atoms with Cl₂ molecules. They leave out what the glass itself gained, where undoing the defect shows a gain. An atom's spin or share is that in its Voronoi cell.", "charges_tried": ["+1", "0", "−1"], "site": "1 of 6", "place_angstrom": [3.8, 8.15, 3.21], "the_host_cells_atoms_by_number_of_bonds_in_r2scan": {"Hf": {"5": 2, "6": 12, "7": 2, "8": 2}, "O": {"2": 36, "3": 31, "4": 5}, "Si": {"4": 17, "5": 1}}, "structure_before_relaxing_made_from_the_r2scan_host": {"lattice_angstrom": [[11.572, 0.355, 0.356], [0.357, 11.033, -0.283], [0.352, -0.285, 11.253]], "positions_angstrom": {"Hf1": [3.25, 3.2, 6.67], "Hf2": [8.77, 5.44, 6.01], "Hf3": [0.59, 6.2, 6.61], "Hf4": [2.67, 8.62, 6.15], "Hf5": [2.84, 6.57, 9.41], "Hf6": [0.67, 9.71, -0.12], "Hf7": [3.5, 2.41, 3.36], "Hf8": [0.32, 1.63, 1.77], "Hf9": [6.57, 3.13, 6.55], "Hf10": [3.47, 0.75, 0.31], "Hf11": [0.49, 3.52, 4.79], "Hf12": [5.27, 6.72, 6.67], "Hf13": [10.59, 7.65, 10.1], "Hf14": [1.68, 0.74, 9.2], "Hf15": [11.48, 4.37, 10.07], "Hf16": [1.31, 0.48, 5.88], "Hf17": [6.05, 4.79, 9.26], "Hf18": [9.54, 1.51, 6.75], "O19": [0.95, 11.45, 3.17], "O20": [2.25, 2.2, 5.0], "O21": [1.36, 9.3, 1.7], "O22": [9.23, 7.22, 6.86], "O23": [10.44, 0.63, 1.52], "O24": [2.72, 4.37, 1.02], "O25": [3.57, 7.61, -0.39], "O26": [12.03, 2.6, 9.55], "O27": [6.79, 7.86, 6.3], "O28": [2.51, 6.87, 7.48], "O29": [1.27, 7.74, 10.05], "O30": [8.77, 8.81, 4.76], "O31": [7.35, 1.3, 6.93], "O32": [4.82, 6.25, 8.56], "O33": [0.79, 5.78, 1.98], "O34": [4.19, 7.6, 5.08], "O35": [7.98, 6.93, 1.69], "O36": [8.7, 7.55, 10.51], "O37": [-0.24, 2.93, 3.08], "O38": [8.14, 6.01, 4.29], "O39": [10.87, 5.4, 5.78], "O40": [4.35, 8.7, 7.47], "O41": [11.38, 2.32, 6.17], "O42": [5.96, 10.83, 7.88], "O43": [2.33, 1.64, 7.45], "O44": [4.88, 3.63, 7.69], "O45": [1.59, -0.82, 7.57], "O46": [10.54, 9.04, 8.75], "O47": [7.94, 2.31, 10.97], "O48": [0.63, 8.27, 6.69], "O49": [7.37, 4.51, 2.29], "O50": [1.61, 0.21, 11.35], "O51": [9.88, 5.38, 2.55], "O52": [4.13, 5.16, 5.46], "O53": [1.75, 9.58, 4.54], "O54": [8.53, -0.8, 2.84], "O55": [9.13, 0.39, 5.13], "O56": [3.86, 10.68, 9.33], "O57": [8.26, 9.83, 7.06], "O58": [7.31, 3.33, 8.68], "O59": [2.26, 4.65, 9.83], "O60": [8.8, 3.46, 6.42], "O61": [4.78, 4.02, 10.45], "O62": [3.35, 6.24, 2.9], "O63": [3.01, 2.12, 10.37], "O64": [1.59, 4.37, 6.51], "O65": [11.44, 6.11, 8.83], "O66": [4.05, 9.95, 0.64], "O67": [9.31, 1.62, 8.73], "O68": [11.15, 5.99, 11.46], "O69": [11.04, 9.53, 3.81], "O70": [12.18, 10.65, 9.55], "O71": [4.76, 1.98, 5.74], "O72": [7.08, 1.96, 2.25], "O73": [11.33, 11.1, 6.94], "O74": [7.05, 5.64, 10.69], "O75": [2.15, 4.15, 3.54], "O76": [9.59, 4.01, 9.84], "O77": [5.38, 1.24, 0.36], "O78": [3.33, -0.32, 5.83], "O79": [6.33, 10.63, 5.29], "O80": [10.3, 9.41, 0.4], "O81": [6.86, 3.3, 4.59], "O82": [6.02, 8.14, 0.68], "O83": [4.99, 3.48, 2.77], "O84": [5.7, 8.91, 9.7], "O85": [4.37, 0.65, 3.6], "O86": [2.46, 1.77, 1.84], "O87": [7.9, 0.17, 0.53], "O88": [1.85, 6.72, 5.0], "O89": [11.48, 3.96, 0.87], "O90": [6.81, 5.27, 6.91], "Si91": [6.59, 3.31, 3.01], "Si92": [7.07, 10.86, 6.71], "Si93": [3.26, 3.67, 10.72], "Si94": [2.26, 5.2, 2.3], "Si95": [9.12, -0.37, 1.41], "Si96": [0.91, 9.81, 3.16], "Si97": [11.12, 5.43, 1.56], "Si98": [4.96, 9.76, 8.54], "Si99": [8.31, 8.41, 6.26], "Si100": [9.52, 10.05, 4.04], "Si101": [4.74, 8.7, -0.11], "Si102": [7.26, 7.19, 0.26], "Si103": [11.75, 9.94, 8.05], "Si104": [6.94, 1.49, 0.7], "Si105": [8.58, 2.77, 9.56], "Si106": [3.35, 6.29, 4.53], "Si107": [4.61, 0.39, 5.17], "Si108": [8.31, 5.74, 2.7], "Cl109": [3.8, 8.15, 3.21]}}, "gap_in_hse06_ev": 5.88, "gap_in_r2scan_ev": 4.72, "levels": [{"charges": "+1/0", "above_valence_edge_in_hse06_ev": 1.97, "below_conduction_edge_in_hse06_ev": 3.91, "above_valence_edge_in_r2scan_ev": 1.06}, {"charges": "0/−1", "above_valence_edge_in_hse06_ev": 1.05, "below_conduction_edge_in_hse06_ev": 4.83, "above_valence_edge_in_r2scan_ev": 0.25}, {"charges": "+1/−1", "above_valence_edge_in_hse06_ev": 1.51, "below_conduction_edge_in_hse06_ev": 4.37, "above_valence_edge_in_r2scan_ev": 0.66}], "vertical_levels": [{"from_charge": "+1", "to_charge": "0", "above_valence_edge_in_hse06_ev": 5.53, "below_conduction_edge_in_hse06_ev": 0.35}, {"from_charge": "0", "to_charge": "−1", "above_valence_edge_in_hse06_ev": 4.56, "below_conduction_edge_in_hse06_ev": 1.32}], "u_by_charge_in_hse06_ev": {"0": -0.92}, "states_in_hse06": [{"charge": "+1", "unpaired_electrons": 0, "carriers": "on or beside the defect", "lowest_of_the_charges_tried_at_fermi_levels": "below 1.51 eV", "formation_energy_in_hse06_ev": -0.46, "formation_energy_in_r2scan_ev": 0.14, "correction_included_in_hse06_ev": 0.33, "bonds_of_the_added_Cl": "O at 1.70 Å", "new_bonds_between_anions": ["O78–Cl109 at 1.70 Å"], "other_minima": [{"uncorrected_energy_over_this_in_hse06_ev": 1.19, "unpaired_electrons": 2}], "unpaired_electrons_tried_in_either_method": [0, 2], "starts": {"HSE06": 2, "r²SCAN": 28}, "largest_force_ev_per_angstrom": 0.037, "relaxed_positions_of_atoms_that_moved_over_0.15_angstrom": {"Hf3": [0.46, 6.1, 6.74], "Hf4": [2.57, 8.46, 6.27], "Hf5": [2.91, 6.45, 9.48], "Hf6": [1.11, 9.43, -0.18], "Hf7": [3.5, 2.93, 3.24], "Hf10": [3.52, 0.93, 0.31], "Hf12": [5.49, 6.98, 6.83], "Hf13": [10.51, 7.65, 10.24], "Hf15": [11.34, 4.28, 10.11], "O19": [1.11, 11.37, 3.22], "O21": [1.52, 9.2, 1.74], "O22": [9.4, 7.3, 6.81], "O23": [10.43, 0.82, 1.59], "O25": [3.16, 8.29, -0.6], "O26": [12.02, 2.49, 9.74], "O27": [6.97, 8.07, 6.34], "O28": [2.47, 6.75, 7.61], "O29": [1.15, 7.41, 10.07], "O32": [4.98, 6.56, 8.69], "O33": [0.69, 6.04, 1.66], "O34": [4.18, 7.1, 5.31], "O35": [7.62, 6.84, 1.85], "O36": [8.62, 7.59, 10.78], "O37": [-0.46, 2.72, 3.2], "O38": [8.02, 5.99, 4.43], "O42": [6.05, 10.79, 7.69], "O44": [4.79, 3.97, 7.54], "O45": [1.96, -0.74, 7.31], "O46": [10.33, 9.05, 8.86], "O48": [0.62, 8.23, 6.89], "O49": [7.69, 4.33, 2.43], "O50": [1.74, 0.09, 11.29], "O51": [9.88, 5.68, 2.71], "O52": [3.69, 4.53, 4.91], "O54": [8.66, -0.82, 2.76], "O55": [9.28, 0.36, 5.1], "O56": [3.98, 10.84, 9.24], "O57": [8.47, 9.99, 6.92], "O58": [7.09, 3.23, 8.75], "O59": [1.86, 4.65, 9.94], "O61": [4.25, 4.74, 10.2], "O62": [3.13, 6.29, 2.93], "O63": [3.13, 2.26, 10.34], "O64": [1.46, 4.32, 6.6], "O65": [11.2, 6.06, 8.87], "O66": [4.26, 10.15, 0.68], "O67": [9.18, 1.55, 8.71], "O68": [10.78, 5.88, 11.43], "O70": [12.45, 10.36, 9.43], "O71": [4.81, 1.88, 6.11], "O73": [11.38, 11.06, 7.08], "O75": [1.7, 4.25, 3.33], "O76": [9.48, 3.97, 9.62], "O78": [3.61, -0.38, 5.16], "O79": [6.53, 10.77, 5.08], "O80": [10.57, 9.52, 0.38], "O81": [6.62, 3.28, 4.6], "O82": [5.69, 7.93, 0.54], "O83": [5.11, 3.72, 2.48], "O84": [5.75, 9.05, 9.64], "O85": [4.67, 1.36, 3.59], "O88": [1.77, 6.63, 5.13], "O89": [11.36, 4.01, 1.01], "O90": [6.89, 5.39, 7.11], "Si92": [7.18, 10.91, 6.57], "Si93": [3.03, 3.81, 10.72], "Si94": [2.03, 5.36, 2.2], "Si95": [9.28, -0.31, 1.36], "Si97": [10.96, 5.51, 1.55], "Si99": [8.52, 8.51, 6.21], "Si101": [4.67, 8.9, -0.21], "Si102": [7.1, 7.11, 0.34], "Si103": [11.54, 9.83, 8.15], "Si106": [3.18, 6.04, 4.55], "Si107": [4.92, 0.69, 5.0], "Cl109": [4.26, 9.66, 3.51]}}, {"charge": "0", "unpaired_electrons": 1, "carriers": "on or beside the defect", "formation_energy_in_hse06_ev": 1.51, "formation_energy_in_r2scan_ev": 1.2, "bonds_of_the_added_Cl": "none", "atoms_with_most_spin": [{"atom": "Cl109", "spin": 0.84}, {"atom": "O82", "spin": 0.1, "from_the_added_atom_angstrom": 2.5, "bonds": "Si at 1.61, Si at 1.63 Å"}], "other_minima": [{"uncorrected_energy_over_this_in_hse06_ev": 0.1, "unpaired_electrons": 1}], "unpaired_electrons_tried_in_either_method": [1], "starts": {"HSE06": 2, "r²SCAN": 28}, "largest_force_ev_per_angstrom": 0.022, "relaxed_positions_of_atoms_that_moved_over_0.15_angstrom": {"Cl109": [5.82, 8.51, 3.07]}}, {"charge": "−1", "unpaired_electrons": 0, "lowest_of_the_charges_tried_at_fermi_levels": "above 1.51 eV", "formation_energy_in_hse06_ev": 2.56, "formation_energy_in_r2scan_ev": 1.45, "correction_included_in_hse06_ev": -0.02, "bonds_of_the_added_Cl": "Si at 2.02 Å", "unpaired_electrons_tried_in_either_method": [0], "starts": {"HSE06": 1, "r²SCAN": 20}, "largest_force_ev_per_angstrom": 0.034, "relaxed_positions_of_atoms_that_moved_over_0.15_angstrom": {"Hf7": [3.69, 2.39, 3.59], "O34": [4.07, 7.6, 5.19], "O45": [1.73, -0.71, 7.51], "O46": [10.39, 9.06, 8.85], "O48": [0.6, 8.28, 6.88], "O53": [1.55, 9.52, 4.63], "O71": [4.71, 2.57, 5.44], "O78": [3.34, -0.59, 5.52], "O81": [7.02, 3.38, 4.5], "O85": [4.47, 0.61, 3.47], "Si103": [11.56, 9.91, 8.13], "Si107": [4.65, -0.56, 4.57], "Cl109": [5.49, 8.86, 3.18]}}]}